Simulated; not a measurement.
{"series": "Asymmetric tilt boundaries about [111] in Ir (fcc)", "what_changes": "the angle, and with it the boundary's planes", "about": "These values are gathered from the members' own records, and the series may have further members that aren't given here. A pair of members is compared in the methods that have both. The methods disagree on it if two put it in opposite orders, each by more than any stated margin, and it's otherwise too close to tell if one is within that margin. Signs are counted likewise. A percentage is null where the mean size is within the margin. Agreement between methods doesn't show that they're right.", "quantities": [{"quantity": "the specific resistance at 300 K, in fΩ m²", "methods_and_checks": ["Plane-wave DFT, of one flat boundary in a small repeat, which r²SCAN relaxed from learned potentials' proposals. A resistance is from the Landauer transmission, and leaves out the perfect crystals' ballistic one. This method missed its lab check. As a share of what measured polycrystals show for each boundary crossed, which is itself uncertain by up to twofold, the median resistance of three to five clean general boundaries was about 110% in Al, 30% in Cu and 30% in Ni. Against less certain measurements it was about 110% in Ag, 50% in Au and 90% in Mo. In Zn the search gave too few boundaries to compare. Earlier studies by this method missed too, as real boundaries in bulk metals resisted more than the calculated ones. These energies haven't been compared with measurements."], "members": [{"member": "asymmetric 8.9° tilt boundary about [111], (0 1 -1)/(1 5 -6)", "note": "In PBEsol and PBEsol+SOC: a crystal's potential in the slab strays from its bulk's by over 0.15 eV somewhere, so the slab may be too short.", "r²SCAN": 0.29, "PBEsol": 0.288, "LAK": 0.301, "PBEsol+SOC": 0.317}, {"member": "asymmetric 19.1° tilt boundary about [111], (-1 5 -4)/(-1 2 -1)", "r²SCAN": 0.605, "PBEsol": 0.594, "LAK": 0.633}, {"member": "asymmetric 25.9° tilt boundary about [111], (-9 16 -7)/(-1 1 0)", "r²SCAN": 0.636, "PBEsol": 0.622, "LAK": 0.668, "PBEsol+SOC": 0.655}, {"member": "asymmetric 33.3° tilt boundary about [111], (-1 7 -6)/(-2 3 -1)", "note": "In r²SCAN, PBEsol, LAK and PBEsol+SOC: a crystal's potential in the slab strays from its bulk's by over 0.15 eV somewhere, so the slab may be too short.", "r²SCAN": 0.721, "PBEsol": 0.7, "LAK": 0.764, "PBEsol+SOC": 0.731}, {"member": "asymmetric 38.2° tilt boundary about [111], (0 1 -1)/(-5 8 -3)", "r²SCAN": 0.716, "PBEsol": 0.696, "LAK": 0.761, "PBEsol+SOC": 0.729}, {"member": "asymmetric 49.1° tilt boundary about [111], (0 1 -1)/(-4 5 -1)", "note": "In r²SCAN another form, within 0.03 J/m² of this one, resists 7% more.", "r²SCAN": 0.578, "PBEsol": 0.568, "LAK": 0.603, "PBEsol+SOC": 0.61}, {"member": "asymmetric 56.4° tilt boundary about [111], (-5 9 -4)/(-18 7 11)", "note": "Atoms in the middle between the two boundaries lie up to 0.2 Å from the crystal's sites, so the junction is strained where it meets the perfect crystals, and a longer cell may give other values. In r²SCAN, PBEsol and LAK: a crystal's potential in the slab strays from its bulk's by over 0.15 eV somewhere, so the slab may be too short.", "r²SCAN": 0.617, "PBEsol": 0.605, "LAK": 0.648}], "agreement": {"margin": 0.02, "all methods": {"on_each_member's_sign": {"agree": 7, "disagree": 0}, "on_each_pair's_order": {"agree": 18, "disagree": 0, "too_close_to_tell": 3}}, "PBEsol against r²SCAN": {"on_each_member's_sign": {"agree": 7, "disagree": 0}, "on_each_pair's_order": {"agree": 18, "disagree": 0, "too_close_to_tell": 3}, "mean_difference": -0.0129, "mean_absolute_difference_as_percent_of_the_mean_size": 2.2, "mean_absolute_difference_in_changes_between_members_as_percent_of_their_mean_size": 5.0}, "LAK against r²SCAN": {"on_each_member's_sign": {"agree": 7, "disagree": 0}, "on_each_pair's_order": {"agree": 18, "disagree": 0, "too_close_to_tell": 3}, "mean_difference": 0.0307, "mean_absolute_difference_as_percent_of_the_mean_size": 5.2, "mean_absolute_difference_in_changes_between_members_as_percent_of_their_mean_size": 8.9}, "PBEsol+SOC against r²SCAN": {"on_each_member's_sign": {"agree": 5, "disagree": 0}, "on_each_pair's_order": {"agree": 9, "disagree": 0, "too_close_to_tell": 1}, "mean_difference": 0.0202, "mean_absolute_difference_as_percent_of_the_mean_size": 3.4, "mean_absolute_difference_in_changes_between_members_as_percent_of_their_mean_size": 5.8}}}, {"quantity": "the energy, in J/m²", "methods_and_checks": ["Plane-wave DFT, of one flat boundary in a small repeat, which r²SCAN relaxed from learned potentials' proposals. A resistance is from the Landauer transmission, and leaves out the perfect crystals' ballistic one. This method missed its lab check. As a share of what measured polycrystals show for each boundary crossed, which is itself uncertain by up to twofold, the median resistance of three to five clean general boundaries was about 110% in Al, 30% in Cu and 30% in Ni. Against less certain measurements it was about 110% in Ag, 50% in Au and 90% in Mo. In Zn the search gave too few boundaries to compare. Earlier studies by this method missed too, as real boundaries in bulk metals resisted more than the calculated ones. These energies haven't been compared with measurements."], "members": [{"member": "asymmetric 8.9° tilt boundary about [111], (0 1 -1)/(1 5 -6)", "note": "In PBEsol and PBEsol+SOC: a crystal's potential in the slab strays from its bulk's by over 0.15 eV somewhere, so the slab may be too short.", "r²SCAN": 1.42, "PBEsol": 1.53, "RPBE": 1.29}, {"member": "asymmetric 19.1° tilt boundary about [111], (-1 5 -4)/(-1 2 -1)", "r²SCAN": 1.98, "PBEsol": 2.14, "RPBE": 1.81}, {"member": "asymmetric 25.9° tilt boundary about [111], (-9 16 -7)/(-1 1 0)", "r²SCAN": 1.97, "PBEsol": 2.14, "RPBE": 1.8}, {"member": "asymmetric 33.3° tilt boundary about [111], (-1 7 -6)/(-2 3 -1)", "note": "In r²SCAN, PBEsol, LAK and PBEsol+SOC: a crystal's potential in the slab strays from its bulk's by over 0.15 eV somewhere, so the slab may be too short.", "r²SCAN": 1.92, "PBEsol": 2.1, "RPBE": 1.76}, {"member": "asymmetric 38.2° tilt boundary about [111], (0 1 -1)/(-5 8 -3)", "r²SCAN": 1.81, "PBEsol": 1.99, "RPBE": 1.66}, {"member": "asymmetric 49.1° tilt boundary about [111], (0 1 -1)/(-4 5 -1)", "note": "In r²SCAN another form, within 0.03 J/m² of this one, resists 7% more.", "r²SCAN": 1.74, "PBEsol": 1.91, "RPBE": 1.6}, {"member": "asymmetric 56.4° tilt boundary about [111], (-5 9 -4)/(-18 7 11)", "note": "Atoms in the middle between the two boundaries lie up to 0.2 Å from the crystal's sites, so the junction is strained where it meets the perfect crystals, and a longer cell may give other values. In r²SCAN, PBEsol and LAK: a crystal's potential in the slab strays from its bulk's by over 0.15 eV somewhere, so the slab may be too short.", "r²SCAN": 1.42, "PBEsol": 1.56, "RPBE": 1.31}], "agreement": {"margin": 0.03, "all methods": {"on_each_member's_sign": {"agree": 7, "disagree": 0}, "on_each_pair's_order": {"agree": 19, "disagree": 0, "too_close_to_tell": 2}}, "PBEsol against r²SCAN": {"on_each_member's_sign": {"agree": 7, "disagree": 0}, "on_each_pair's_order": {"agree": 19, "disagree": 0, "too_close_to_tell": 2}, "mean_difference": 0.159, "mean_absolute_difference_as_percent_of_the_mean_size": 9.1, "mean_absolute_difference_in_changes_between_members_as_percent_of_their_mean_size": 10.1}, "RPBE against r²SCAN": {"on_each_member's_sign": {"agree": 7, "disagree": 0}, "on_each_pair's_order": {"agree": 19, "disagree": 0, "too_close_to_tell": 2}, "mean_difference": -0.147, "mean_absolute_difference_as_percent_of_the_mean_size": 8.4, "mean_absolute_difference_in_changes_between_members_as_percent_of_their_mean_size": 9.5}}}]}